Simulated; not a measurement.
{"formula": "CeIn2PuSe4", "space_group": "P2/m", "property": "orbital make-up of the electronic states", "method": {"name": "r²SCAN+rVV10, with Löwdin's projections of the states", "program": "our DFT code", "known_error": "In our tests on 61 crystals, our DFT code and VASP agreed within 0.05 eV on a centre and 1 point on a share nine times in ten, but another choice of orbitals often changes a share by 10 to 60% of itself, and typically moves a centre by 0.1 eV, or by 0.3 for an early metal's d and 0.7 for a metal's p."}, "notes": ["Our DFT code projects the states on free atoms' orbitals, made orthogonal by Löwdin's method, and our own script averages over energy, so counts and shares are approximate.", "A shell's centre is the mean energy of the middle 80% of its filled states, over all its element's atoms, and its marks are the means around their 10% and 90% points. Its count includes its share of the bonds, so a formally empty shell has one too.", "Energies are from the valence-band top, and states are counted down to −12 eV, or −17 for Ce 5d, In 5s, In 5p, Pu 6d and Se 4p. A shell may have gaps between its marks, so its centre is a mean and needn't be a level. Weight in a distant band can pull a mark far out, and the centre too.", "In reality the 5f states of Pu are much changed by spin–orbit coupling and by correlation, which are left out, so their figures are only a rough guide.", "The shares of the highest filled and the lowest empty state are means over any states that are degenerate with them. Those within 0.3 eV can differ, since a flatter band nearby can outweigh that state.", "The rest of the states lies in shells that aren't named, such as most elements' outer s, or in no orbital, as between the atoms. Most metals' empty p shells aren't projected on, so their neighbours' counts and shares take in part of that weight.", "The d shells of Ce and Pu are wide enough to take in part of the neighbours' states, so their weight in the filled states can be too high.", "These states are calculated without spin–orbit coupling, which would split Ce 4f, In 5p and Se 4p.", "The remaining notes are on the crystal's structure and ground state.", "r²SCAN leaves the 4f electron of trivalent Ce at the Fermi level, which can make an insulator a metal. A partly filled 4f shell has several states in r²SCAN, and a calculation can end in one that is up to 0.1 eV per atom above the lowest.", "A partly filled 5f shell has several states in r²SCAN, and a calculation can end in one that is up to 0.1 eV per atom above the lowest, with another gap and another ranking of the magnetic orders.", "r²SCAN puts the filled 5f levels of plutonium too high and the empty ones too low, so the real gap may be much wider than r²SCAN's. Spin–orbit coupling, which is left out, splits the 5f bands of plutonium, and may change the band gap markedly.", "r²SCAN+rVV10 can choose the wrong magnetic order, or give one to a crystal that really has none."], "caution": "The crystal's structure or ground state is in some doubt; see the notes after the results.", "values": {"filled_shells": {"Ce 5d": {"electrons_per_atom": 1.8, "centre_eV": null, "lower_mark_eV": null, "upper_mark_eV": -1.3}, "Ce 4f": {"electrons_per_atom": 1.2, "centre_eV": -0.17, "lower_mark_eV": -2.0, "upper_mark_eV": 0.0}, "In 5s": {"electrons_per_atom": 1.9, "centre_eV": -3.45, "lower_mark_eV": -5.6, "upper_mark_eV": -1.0}, "In 5p": {"electrons_per_atom": 0.9, "centre_eV": null, "lower_mark_eV": null, "upper_mark_eV": -2.4}, "Pu 6d": {"electrons_per_atom": 2.0, "centre_eV": null, "lower_mark_eV": null, "upper_mark_eV": -1.6}, "Pu 5f": {"electrons_per_atom": 5.3, "centre_eV": -1.08, "lower_mark_eV": -2.3, "upper_mark_eV": -0.6}, "Se 4p": {"electrons_per_atom": 4.5, "centre_eV": -2.98, "lower_mark_eV": -4.6, "upper_mark_eV": -1.7}}, "shares_within_0.3_eV_of_the_valence_band_top_percent": {"Ce 4f": 98, "Pu 5f": 1}, "shares_within_0.3_eV_of_the_conduction_band_bottom_percent": {"Pu 5f": 85, "Se 4p": 6, "Ce 4f": 3, "Ce 5d": 2, "In 5p": 2, "In 5s": 1, "Pu 6d": 1, "the rest": 1}, "shares_of_the_highest_filled_state_percent": {"Ce 4f": 97, "Pu 5f": 1, "Se 4p": 1}, "shares_of_the_lowest_empty_state_percent": {"Pu 5f": 88, "Ce 5d": 6, "In 5p": 3, "Se 4p": 2, "the rest": 1}}, "structure": {"cell": {"a": 7.362, "b": 4.278, "c": 7.999, "beta": 108.03}, "sites": [["Ce", "1a", 0, 0, 0], ["In", "1f", 0, 0.5, 0.5], ["In", "1g", 0.5, 0, 0.5], ["Pu", "1e", 0.5, 0.5, 0], ["Se", "2m", 0.2668, 0, 0.7866], ["Se", "2n", 0.2428, 0.5, 0.216]], "relaxed_in": "r²SCAN+rVV10", "starting_structure": "a calculated one from the Alexandria database"}, "ground_state": {"method": "r²SCAN+rVV10", "program": "our DFT code", "energy_above_hull_meV_per_atom": 86, "magnetic_order": "antiferromagnetic"}, "notes_on_the_results": {"notes": ["Part of Ce 5d lies far down, among the s bands, which pull its lower mark down to −11.3 eV, and can pull its centre too, which comes out at −3.76 eV, so neither is given as a value.", "Part of In 5p lies far down, among the s bands, which pull its lower mark down to −12.7 eV, and can pull its centre too, which comes out at −4.50 eV, so neither is given as a value.", "Part of Pu 6d lies far down, among the s bands, which pull its lower mark down to −13.0 eV, and can pull its centre too, which comes out at −4.74 eV, so neither is given as a value.", "The remaining notes are on the crystal's structure and ground state.", "The ground state's moments on plutonium are the spins alone, without the orbital moments that spin–orbit coupling brings. The real moments on plutonium, and their order, may be quite different, or they may vanish.", "A further run with spin–orbit coupling ended with markedly other moments than the ground state's, which may or may not be the coupling's doing."]}, "run_times": {"this_property": ["Our DFT code, r²SCAN+rVV10 single point with density of states (16 atoms, 4×4×4 k-mesh, 8×8×8 k-mesh for the density of states, spin-polarised): 18 min on 16 vCPUs (Intel Xeon)."]}}